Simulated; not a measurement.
{"defect": "C in place of O", "place": "2.2 Å from the electrode's outer plane at interface 1", "stack": "monoclinic HfO₂(001) between TaN(001) electrodes", "series": ["C in place of O, in a stack of monoclinic HfO₂(001) between TaN(001) electrodes, by its depth", "Impurities in place of O at interface 1, in a stack of monoclinic HfO₂(001) between TaN(001) electrodes, by the element", "C in place of O at the interface, for monoclinic HfO₂ between electrodes, by the electrode"], "model": "The clean cell has 310 atoms and an area of 132 Å², with sides of 11.5 and 11.6 Å. It repeats the electrode and the oxide with no vacuum, so it's a shorted capacitor with two interfaces, whose outer planes of metal are 19.0 Å apart. The electrode is 5 atomic planes of stoichiometric rock-salt TaN(001). It's strained by +3.4% and +2.0% in the plane, to fit the oxide, which has r²SCAN's lattice. The oxide has its exact formula, with no further oxygen for the electrode. From interface 1 to 2, its planes of 10 cations have 12, 18, 20, 20, 20, 19 and 11 O atoms before, between and after them. The electrode has drawn O outwards, so that the oxide's outer layers are rebuilt and have O vacancies of their own. The learned potential PET-MAD annealed its faces from 2200 K, with springs that kept the electrode whole and the layers from mixing. r²SCAN took the lowest of 2 such stacks, tried 28 local disturbances on it (none of the last round lowered it by over 0.06 eV), and relaxed its atoms and period. It is one model, and a real interface has many structures. ", "method": "Plane-wave PAW DFT, with waves that fade out about a cutoff of 510 eV and end at 561, a shifted 2×2×1 k-mesh and 0.2 eV of Gaussian smearing, extrapolated to none. The meta-GGA r²SCAN relaxed all the atoms. The screened hybrid HSE06, the meta-GGA LAK and the GGA PBEsol are single points on its structures. Each functional's last run had a search for lower electronic states, and a free spin unless a note says otherwise. A hybrid gives the oxide the widest gap of these, and is the least suited to the metal. The learned potential PET-MAD relaxed 14 starts at this site. r²SCAN relaxed 3 of the resulting forms. Before r²SCAN's lowest form was chosen, another learned potential relaxed 64 distortions of the best so far, and r²SCAN relaxed 1 of the new forms that it gave. The lattice is the clean stack's. Every formation energy includes r²SCAN's step to a 4×4×1 mesh, which is −0.04 eV. The oxide's band edges are its bulk's in the same functional, lined up by the potential at its inner atoms. The cell is neutral, so any charge on the defect comes from the electrodes, whose Fermi level sets it. Every value is for this cell's 7.5 × 10¹³ defects per cm², with no correction to a lone defect. Inside the oxide that density favours smaller charges, lowers a positive defect's levels and raises a negative one's. No value has vibrations or temperature.", "known_errors": "Against 10 measured barriers for electrons, in stacks with stoichiometric interfaces, HSE06 was 1.34 eV off on average (42% of their size), mostly too low. That failed our check, as it did no better between like cases than predicting no change. Against 8 measured barriers for electrons, in stacks with oxidised interfaces, HSE06 was 0.80 eV off on average (25% of their size), mostly too low. That failed our check, as it did no better between like cases than predicting no change. A defect's shift of the barrier had the measured sign in 9 of 9 cases in HSE06, as a median over sites, though 7 of those medians were under 0.1 eV. No formation energy or size of a shift was checked. Where this model's barriers differ from a real gate's, a defect inside the oxide can take another charge there, and its energy differs by about its charge times that. In r²SCAN, doubling the cell's area (at one k-point) lowered the formation energies of charged defects inside the oxide by 0.07 to 0.21 eV in HfO₂ (four cases, averaging 3.5% of their mean size) and by 0.4 to 0.5 eV in SiO₂ (three, 23%). It moved two in amorphous Al₂O₃ by −0.1 and +0.7 eV, the second of which had rebuilt the small cell's glass, and two at an interface by up to 0.06 eV. A harder search, from other random starts, agreed within 0.02 eV in 22 of 23 sampled cases, and lowered one O vacancy in a glass by 1.4 eV (23%). Both used only PET-MAD. Further starts from another learned potential lowered 5 of 50 cases by over 0.1 eV, by a median of 0.4 eV (19%) and up to 4.8, and the method says whether this case had those. No search annealed, so a lower form can still be missed, above all in a glass.", "notes": ["The clean oxide has filled states of its own in its gap, 0.5 eV under the Fermi level in r²SCAN.", "In HSE06 and LAK the program warned that some Bader basins are unstable, as they can be in a metal, so those atoms' charges are less sure."], "conventions": "A formation energy exchanges atoms with graphite and O₂ molecules. A solid element has its r²SCAN structure and no spin. Edges and peaks count from the Fermi level, and the near atoms' places from the defect, with z rising through the oxide from interface 1 to 2. The barrier runs from the Fermi level to the oxide's conduction edge. The bands' shift fades towards a far electrode because the two are shorted. The barrier's shift follows that of the bands back to the nearer interface, and a positive one raises the electrode's effective work function. A peak is one in the density of Kohn–Sham states on the oxide's atoms near the defect, between −5 and +2.8 eV, and isn't a charge transition level. An orbital of both spins that lay wholly on those atoms would count as two states.", "the_site_in_the_clean_stack_in_r²SCAN": [{"atom": "O132", "bonds_angstrom": ["Hf 2.00", "Hf 2.06", "Ta 2.14"], "bader_charge": -1.36}], "formation_energy_eV": {"HSE06": 4.99, "LAK": 5.11, "r²SCAN": 5.13, "PBEsol": 5.25}, "shift_of_that_barrier_eV": {"HSE06": 0.37, "LAK": 0.33, "r²SCAN": 0.28, "PBEsol": 0.21}, "agreement_of_the_functionals": {"formation_energy": "the same sign in all, with a spread of 0.26 eV, or 5% of its mean size", "shift_of_the_barrier": "the same sign in all, with a spread of 0.16 eV, or 54% of its mean size"}, "relaxed_structure": {"r²SCAN": {"bonds_angstrom": {"C311": {"Ta129": 1.95, "Hf142": 2.19, "Hf147": 2.19, "Hf144": 2.37}}, "largest_move_of_a_host_atom_angstrom": {"within 5 Å": 0.59, "beyond": 0.27}, "near_atoms_angstrom": {"C311": [0.0, 0.0, 0.0], "Ta129": [0.35, -0.12, -1.91], "Hf142": [1.63, -1.26, 0.74], "Hf147": [0.68, 1.76, 1.12], "Hf144": [-2.35, 0.21, 0.22], "O153": [-1.31, 1.68, 1.47], "O162": [1.26, 0.1, 2.42], "O138": [-2.09, -1.89, -0.24], "N127": [0.12, -2.16, -2.2], "O157": [0.44, -2.45, 1.96], "N121": [2.01, 1.02, -2.24], "N122": [-0.86, 2.29, -2.12], "N111": [-2.72, -0.18, -2.04], "O137": [1.29, 3.25, -0.13], "Hf148": [-1.32, -3.11, 1.08], "O168": [-1.8, -1.58, 2.63], "O136": [2.39, -2.86, -0.13]}}}, "other_minima_without_the_electronic_search": {"r²SCAN": [{"eV_higher": 0.05, "bonded_to": "three Hf and one Ta"}, {"eV_higher": 0.19, "bonded_to": "three Hf and one Ta"}]}, "electrons": {"HSE06": {"oxide_edges_nearest_the_defect_in_the_clean_stack_eV": {"valence": -4.72}, "those_edges_as_the_layer_of_defects_shifts_them_eV": {"valence": -4.44, "conduction": 1.24}, "peaks_that_it_adds_in_that_gap": [{"eV": -3.63, "state": "filled", "states_on_the_near_atoms": 1.4, "mostly_on": ["C311", "Hf142"]}, {"eV": -3.05, "state": "filled", "states_on_the_near_atoms": 2.1, "mostly_on": ["C311"]}], "bader_charges": {"C311": -1.92, "Ta129": 1.93, "Hf142": 2.43, "Hf147": 2.61, "Hf144": 2.59}, "their_changes_from_the_clean_stack": {"Ta129": -0.26, "Hf142": -0.21, "Hf147": -0.11, "Hf144": 0.08}, "spin_on_the_near_atoms_muB": 0.0, "shift_of_the_oxide's_bands_eV_by_distance_from_that_interface": {"5 Å": 0.29, "7 Å": 0.25, "10 Å": 0.19, "12 Å": 0.14, "15 Å": 0.09}}, "LAK": {"oxide_edges_nearest_the_defect_in_the_clean_stack_eV": {"valence": -4.11, "conduction": 0.7}, "those_edges_as_the_layer_of_defects_shifts_them_eV": {"valence": -3.85, "conduction": 0.95}, "peaks_that_it_adds_in_that_gap": [{"eV": -3.24, "state": "filled", "states_on_the_near_atoms": 1.3, "mostly_on": ["C311", "Hf142"]}, {"eV": -2.67, "state": "filled", "states_on_the_near_atoms": 2.1, "mostly_on": ["C311"]}], "bader_electrons_gained_by_the_electrode": -0.66, "bader_charges": {"C311": -1.98, "Ta129": 1.97, "Hf142": 2.45, "Hf147": 2.62, "Hf144": 2.6}, "their_changes_from_the_clean_stack": {"Ta129": -0.27, "Hf142": -0.18, "Hf147": -0.1, "Hf144": 0.09}, "spin_on_the_near_atoms_muB": 0.0, "shift_of_the_oxide's_bands_eV_by_distance_from_that_interface": {"5 Å": 0.26, "7 Å": 0.22, "10 Å": 0.17, "12 Å": 0.12, "15 Å": 0.08}}, "r²SCAN": {"oxide_edges_nearest_the_defect_in_the_clean_stack_eV": {"valence": -3.93}, "those_edges_as_the_layer_of_defects_shifts_them_eV": {"valence": -3.71, "conduction": 0.87}, "peaks_that_it_adds_in_that_gap": [{"eV": -3.12, "state": "filled", "states_on_the_near_atoms": 1.3, "mostly_on": ["C311", "Hf142"]}, {"eV": -2.55, "state": "filled", "states_on_the_near_atoms": 2.0, "mostly_on": ["C311"]}], "bader_electrons_gained_by_the_electrode": -0.61, "bader_charges": {"C311": -1.89, "Ta129": 1.9, "Hf142": 2.38, "Hf147": 2.56, "Hf144": 2.54}, "their_changes_from_the_clean_stack": {"Ta129": -0.24, "Hf142": -0.2, "Hf147": -0.11, "Hf144": 0.08}, "spin_on_the_near_atoms_muB": 0.0, "shift_of_the_oxide's_bands_eV_by_distance_from_that_interface": {"5 Å": 0.22, "7 Å": 0.19, "10 Å": 0.15, "12 Å": 0.1, "15 Å": 0.07}}, "PBEsol": {"oxide_edges_nearest_the_defect_in_the_clean_stack_eV": {"valence": -3.5}, "those_edges_as_the_layer_of_defects_shifts_them_eV": {"valence": -3.34, "conduction": 0.63}, "peaks_that_it_adds_in_that_gap": [{"eV": -2.88, "state": "filled", "states_on_the_near_atoms": 1.1, "mostly_on": ["C311", "Hf142"]}, {"eV": -2.28, "state": "filled", "states_on_the_near_atoms": 2.3, "mostly_on": ["C311"]}], "bader_electrons_gained_by_the_electrode": -0.55, "bader_charges": {"C311": -1.77, "Ta129": 1.79, "Hf142": 2.26, "Hf147": 2.45, "Hf144": 2.41}, "their_changes_from_the_clean_stack": {"Ta129": -0.23, "Hf142": -0.21, "Hf147": -0.11, "Hf144": 0.08}, "spin_on_the_near_atoms_muB": 0.0, "shift_of_the_oxide's_bands_eV_by_distance_from_that_interface": {"5 Å": 0.16, "7 Å": 0.14, "10 Å": 0.11, "12 Å": 0.07, "15 Å": 0.05}}}, "run_times": ["search of the defect's forms with the learned potential PET-MAD (310 atoms): 238 s on 16 vCPUs (Intel Xeon).", "relaxation with r²SCAN (310 atoms): 14 s on one H200.", "single point with r²SCAN, 3 runs (310 atoms): 575 to 5,065 s each on 32 vCPUs (AMD EPYC, AMD EPYC 9755).", "relaxation with r²SCAN, 4 runs (310 atoms): 582 to 1,977 s each on 32 vCPUs (AMD EPYC, AMD EPYC 9755).", "relaxations with a learned potential, and not DFT (310 atoms): 13 s on one shared H100.", "single point with r²SCAN (310 atoms): 28 s on one H100.", "relaxation with r²SCAN (310 atoms): 39 s on one H100.", "single point with HSE06 (310 atoms): 318 s on one H200.", "single point with HSE06 (310 atoms): 438 s on one H100.", "single point with LAK (310 atoms): 2,741 s on 32 vCPUs (AMD EPYC).", "single point with LAK (310 atoms): 120 s on one H100.", "single point with PBEsol (310 atoms): 1,035 s on 32 vCPUs (AMD EPYC).", "single point with PBEsol (310 atoms): 68 s on one H100."]}